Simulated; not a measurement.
{"formula": "Na3Li(SO4)2·6H2O", "space_group": "R3c", "property": "the elastic constants, and the bulk, shear and Young's moduli", "method": {"name": "small strains, starting from the crystal as relaxed in LDA", "program": "our DFT code", "run_in": "LDA", "as_run": ["Our DFT code strained the relaxed crystal, in LDA."], "in_general": "The cell is strained slightly along each independent direction, its atoms are relaxed, and the elastic constants are read from the stresses, in the ground state's own method and magnetic order. The moduli are Hill's means for a dense polycrystal at 0 K. They say how a perfect crystal gives at first, and nothing of when it yields or breaks. Our DFT code, VASP or ABINIT gives the forces and stresses, and our own scripts fit the constants to them. Outside our DFT code they also relax the atoms, and they correct VASP's stress for its cutoff."}, "notes": ["Our DFT code strained the relaxed crystal, in LDA."], "values": {"bulk_modulus_in_GPa": 42, "shear_modulus_in_GPa": 18, "Young's_modulus_in_GPa": 48}, "structure": {"cell": {"a": 8.187, "c": 29.252}, "sites": [["Na", "18b", 0.0281, 0.258, 0], ["Li", "6a", 0, 0, 0.2628], ["H", "18b", 0.0048, 0.3207, 0.8745], ["H", "18b", 0.0337, 0.4374, 0.4594], ["H", "18b", 0.1026, 0.3384, 0.4234], ["H", "18b", 0.1492, 0.4532, 0.2412], ["S", "6a", 0, 0, 0.1494], ["S", "6a", 0, 0, 0.3982], ["O", "6a", 0, 0, 0.1989], ["O", "6a", 0, 0, 0.4486], ["O", "18b", 0.0673, 0.1942, 0.3808], ["O", "18b", 0.1186, 0.4253, 0.2082], ["O", "18b", 0.1448, 0.426, 0.4503], ["O", "18b", 0.186, 0.4804, 0.2979]], "relaxed_in": "LDA", "starting_structure": "a calculated one from the Open Quantum Materials Database"}, "notes_on_the_results": {"notes": ["Elastic constants in GPa (atoms relaxed under strains of about 1%, x along a and y in the plane of a and b): C₁₁ = 69.0, C₁₂ = 30.3, C₁₃ = 27.5, C₃₃ = 68.2, C₄₄ = 16.6, C₁₄ = −3.5.", "A polycrystal, by Hill's mean: bulk modulus 41.8 GPa, shear modulus 18.2 GPa, Young's modulus 47.7 GPa, Poisson's ratio 0.31."]}, "run_times": {"this_calculation": ["Our DFT code, LDA relaxation in a fixed cell for the elastic constants, 5 runs (64 atoms, 36 k-points): from 24 s (5 steps) to 99 s (6 steps) on 16 vCPUs, summing to 5.8 min."]}}